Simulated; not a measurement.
{"series": "on hydroxylated anatase TiO₂(001), with 4.7 terminal OH per nm²: first TiL₄ binds at O–H and loses L as HL; and in this step O₃ enters a C–H bond of the grafted group's L", "what_changes": "the ligand L", "about": "These values are gathered from the members' own records, and the series may have further members that aren't given here. A pair of members is compared in the methods that have both. The methods disagree on it if two put it in opposite orders, each by more than any stated margin, and it's otherwise too close to tell if one is within that margin. Signs are counted likewise. A percentage is null where the mean size is within the margin. Agreement between methods doesn't show that they're right.", "quantities": [{"quantity": "the adsorption energy, in eV", "methods_and_checks": ["Plane-wave PAW DFT on slabs in the DFT code, with no zero-point terms. A learned potential proposed the structures, r²SCAN+rVV10 converged them, and any other method is a single point on those. This sort of step hasn't been checked against measurements. Where 17 of our saddles' energies from the gas were set against experiments, mostly for small molecules on silicon and metals, r²SCAN+rVV10 was off by 0.38 eV on average (70% of their mean size), and too low in 16. On the same structures the error was 0.30 eV (55%) in rev-vdW-DF2, 0.28 eV (51%) in RPBE. RPBE has no dispersion term, so can put a state that dispersion binds, as it does a large adsorbed molecule, far too high. The methods' agreement is therefore also counted without it."], "members": [{"member": "NMe₂", "note": "Its own record lists a doubt. It counts from a metastable form of the surface, which other members may not. In its adsorbed state the surface is already a radical, so the gas has begun to react.", "r²SCAN+rVV10": -1.34, "HSE06-D3(BJ)": -0.9, "rev-vdW-DF2": -0.76, "RPBE": 0.48}, {"member": "OiPr", "note": "Its own record lists a doubt.", "r²SCAN+rVV10": -0.45, "HSE06-D3(BJ)": -0.02, "rev-vdW-DF2": -0.32, "RPBE": 0.38}], "agreement": {"margin": 0.03, "all methods but RPBE": {"on_each_member's_sign": {"agree": 1, "disagree": 0, "too_close_to_tell": 1}, "on_each_pair's_order": {"agree": 1, "disagree": 0}}, "all methods": {"on_each_member's_sign": {"agree": 0, "disagree": 2}, "on_each_pair's_order": {"agree": 0, "disagree": 1}}, "HSE06-D3(BJ) against r²SCAN+rVV10": {"on_each_member's_sign": {"agree": 1, "disagree": 0, "too_close_to_tell": 1}, "on_each_pair's_order": {"agree": 1, "disagree": 0}, "mean_difference": 0.435, "mean_absolute_difference_as_percent_of_the_mean_size": 48.6, "mean_absolute_difference_in_changes_between_members_as_percent_of_their_mean_size": 1.1}, "rev-vdW-DF2 against r²SCAN+rVV10": {"on_each_member's_sign": {"agree": 2, "disagree": 0}, "on_each_pair's_order": {"agree": 1, "disagree": 0}, "mean_difference": 0.355, "mean_absolute_difference_as_percent_of_the_mean_size": 39.7, "mean_absolute_difference_in_changes_between_members_as_percent_of_their_mean_size": 50.6}, "RPBE against r²SCAN+rVV10": {"on_each_member's_sign": {"agree": 0, "disagree": 2}, "on_each_pair's_order": {"agree": 0, "disagree": 1}, "mean_difference": 1.33, "mean_absolute_difference_as_percent_of_the_mean_size": 148.0, "mean_absolute_difference_in_changes_between_members_as_percent_of_their_mean_size": 111.2}}}, {"quantity": "the reaction energy, in eV", "methods_and_checks": ["Plane-wave PAW DFT on slabs in the DFT code, with no zero-point terms. A learned potential proposed the structures, r²SCAN+rVV10 converged them, and any other method is a single point on those. This sort of step hasn't been checked against measurements. Where 17 of our saddles' energies from the gas were set against experiments, mostly for small molecules on silicon and metals, r²SCAN+rVV10 was off by 0.38 eV on average (70% of their mean size), and too low in 16. On the same structures the error was 0.30 eV (55%) in rev-vdW-DF2, 0.28 eV (51%) in RPBE. RPBE has no dispersion term, so can put a state that dispersion binds, as it does a large adsorbed molecule, far too high. The methods' agreement is therefore also counted without it."], "members": [{"member": "NMe₂", "note": "Its own record lists a doubt. It counts from a metastable form of the surface, which other members may not.", "r²SCAN+rVV10": -2.54, "HSE06-D3(BJ)": -2.44, "rev-vdW-DF2": -2.11, "RPBE": -1.14}, {"member": "OiPr", "note": "Its own record lists a doubt.", "r²SCAN+rVV10": -2.66, "HSE06-D3(BJ)": -2.56, "rev-vdW-DF2": -2.31, "RPBE": -1.67}], "agreement": {"margin": 0.03, "all methods but RPBE": {"on_each_member's_sign": {"agree": 2, "disagree": 0}, "on_each_pair's_order": {"agree": 1, "disagree": 0}}, "all methods": {"on_each_member's_sign": {"agree": 2, "disagree": 0}, "on_each_pair's_order": {"agree": 1, "disagree": 0}}, "HSE06-D3(BJ) against r²SCAN+rVV10": {"on_each_member's_sign": {"agree": 2, "disagree": 0}, "on_each_pair's_order": {"agree": 1, "disagree": 0}, "mean_difference": 0.1, "mean_absolute_difference_as_percent_of_the_mean_size": 3.8, "mean_absolute_difference_in_changes_between_members_as_percent_of_their_mean_size": 0.0}, "rev-vdW-DF2 against r²SCAN+rVV10": {"on_each_member's_sign": {"agree": 2, "disagree": 0}, "on_each_pair's_order": {"agree": 1, "disagree": 0}, "mean_difference": 0.39, "mean_absolute_difference_as_percent_of_the_mean_size": 15.0, "mean_absolute_difference_in_changes_between_members_as_percent_of_their_mean_size": 66.7}, "RPBE against r²SCAN+rVV10": {"on_each_member's_sign": {"agree": 2, "disagree": 0}, "on_each_pair's_order": {"agree": 1, "disagree": 0}, "mean_difference": 1.2, "mean_absolute_difference_as_percent_of_the_mean_size": 46.0, "mean_absolute_difference_in_changes_between_members_as_percent_of_their_mean_size": 341.7}}}]}